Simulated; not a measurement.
{"formula": "C8H17N3O5", "space_group": "P2_1", "property": "orbital make-up of the electronic states", "method": {"name": "r²SCAN+rVV10, with Löwdin's projections of the states", "program": "our DFT code", "known_error": "In our tests on 61 crystals, our DFT code and VASP agreed within 0.05 eV on a centre and 1 point on a share nine times in ten, but another choice of orbitals often changes a share by 10 to 60% of itself, and typically moves a centre by 0.1 eV, or by 0.3 for an early metal's d and 0.7 for a metal's p."}, "notes": ["Our DFT code projects the states on free atoms' orbitals, made orthogonal by Löwdin's method, and our own script averages over energy, so counts and shares are approximate.", "A shell's centre is the mean energy of the middle 80% of its filled states, over all its element's atoms, and its marks are the means around their 10% and 90% points. Its count includes its share of the bonds, so a formally empty shell has one too.", "What a shell has below the lowest energy that is counted, as in the 2s bands of N, O and F, is left out, so its count can be short.", "Energies are from the valence-band top, and states are counted down to −12 eV. A shell may have gaps between its marks, so its centre is a mean and needn't be a level. Weight in a distant band can pull a mark far out, and the centre too.", "The shares of the highest filled and the lowest empty state are means over any states that are degenerate with them. Those within 0.3 eV can differ, since a flatter band nearby can outweigh that state.", "The rest of the states lies in shells that aren't named, such as most elements' outer s, or in no orbital, as between the atoms.", "The remaining notes are on the crystal's structure and ground state.", "In a crystal of molecules, the gap in r²SCAN+rVV10 was typically 35 to 45% narrower than by G₀W₀ in our tests."], "structure": {"cell": {"a": 10.041, "b": 4.69, "c": 11.891, "beta": 102.26}, "sites": [["C", "2a", 0.1153, 0, 0.1369], ["C", "2a", 0.1963, 0.1177, 0.8124], ["C", "2a", 0.2378, 0.8319, 0.2035], ["C", "2a", 0.261, 0.0106, 0.3977], ["C", "2a", 0.2901, 0.901, 0.7754], ["C", "2a", 0.3334, 0.2131, 0.4914], ["C", "2a", 0.3333, 0.7517, 0.1244], ["C", "2a", 0.3509, 0.9666, 0.6712], ["H", "2a", -0.0041, 0.5429, 0.5797], ["H", "2a", 0.0479, 0.0579, 0.1941], ["H", "2a", 0.0582, 0.8696, 0.0671], ["H", "2a", 0.1066, 0.6984, 0.5254], ["H", "2a", 0.1094, 0.1629, 0.7426], ["H", "2a", 0.1497, 0.1939, 0.1006], ["H", "2a", 0.1568, 0.0316, 0.8842], ["H", "2a", 0.2013, 0.6329, 0.2345], ["H", "2a", 0.2119, 0.2888, 0.6122], ["H", "2a", 0.2331, 0.7044, 0.7513], ["H", "2a", 0.2494, 0.3155, 0.8417], ["H", "2a", 0.3058, 0.4306, 0.4625], ["H", "2a", 0.3662, 0.747, 0.9411], ["H", "2a", 0.4003, 0.0886, 0.2991], ["H", "2a", 0.4435, 0.1929, 0.5025], ["H", "2a", 0.4615, 0.0144, 0.896], ["H", "2a", 0.4671, 0.6769, 0.8491], ["O", "2a", 0.0929, 0.5831, 0.5901], ["O", "2a", 0.157, 0.8768, 0.4084], ["O", "2a", 0.2837, 0.6009, 0.0385], ["O", "2a", 0.4475, 0.8218, 0.6539], ["O", "2a", 0.4549, 0.8407, 0.1475], ["N", "2a", 0.2917, 0.1677, 0.5986], ["N", "2a", 0.3103, 0.9915, 0.3029], ["N", "2a", 0.4046, 0.8319, 0.8727]], "relaxed_in": "r²SCAN+rVV10", "starting_structure": "a measured one from the Crystallography Open Database"}, "values": {"filled_shells": {"C 2p": {"electrons_per_atom": 2.6, "centre_eV": -4.83, "lower_mark_eV": -8.6, "upper_mark_eV": -2.2}, "H 1s": {"electrons_per_atom": 0.6, "centre_eV": -5.48, "lower_mark_eV": -9.7, "upper_mark_eV": -2.6}, "O 2p": {"electrons_per_atom": 4.8, "centre_eV": -2.69, "lower_mark_eV": -6.8, "upper_mark_eV": -0.2}, "N 2p": {"electrons_per_atom": 3.8, "centre_eV": -5.63, "lower_mark_eV": -9.3, "upper_mark_eV": -0.5}}, "shares_within_0.3_eV_of_the_valence_band_top_percent": {"O 2p": 74, "N 2p": 11, "C 2p": 10, "H 1s": 2, "the rest": 3}, "shares_within_0.3_eV_of_the_conduction_band_bottom_percent": {"C 2p": 47, "O 2p": 18, "N 2p": 13, "H 1s": 12, "the rest": 10}, "shares_of_the_highest_filled_state_percent": {"O 2p": 75, "N 2p": 12, "C 2p": 9, "H 1s": 1, "the rest": 3}, "shares_of_the_lowest_empty_state_percent": {"C 2p": 44, "H 1s": 17, "O 2p": 16, "N 2p": 13, "the rest": 11}}, "ground_state": {"method": "r²SCAN+rVV10", "program": "our DFT code", "energy_above_hull_meV_per_atom": 105, "magnetic_order": "none"}, "run_times": {"this_property": ["Our DFT code, r²SCAN+rVV10 single point with density of states (66 atoms, 54 k-points, 360-point k-mesh for the density of states): 4.1 min on 16 vCPUs (Intel Xeon)."]}}